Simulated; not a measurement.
{"material": "amorphous Ta₂O₅ on monolayer MoS₂", "family": "amorphous insulators on monolayer channels", "design": {"channel": "MoS2", "host": "Ta", "guest": null, "share": 0.1, "nitrogen": 0}, "what": "one periodic stack of amorphous Ta₂O₅ and monolayer MoS₂, with two interfaces", "formula": "Mo12Ta30H8O79S24", "method": "A stack is periodic, with one perfect trigonal prismatic sheet of 12 formula units between the two faces of a film of the insulator. The film was melted and quenched alone by the learned potential PET-MAD, with every mass set to 25 u, and four hydrogens on each face, which extra anions balance (two H₂O in an oxide). Restraints kept it within 21 Å, the anions apart, and each hydrogen on an anion near its face. That potential, with D3's dispersion, laid the sheet on the film and set the stack's height. Then r²SCAN+rVV10 relaxed its atoms for up to about eight steps at Γ, and r²SCAN at one other k-point lined up the sheet and the film's middle by the potentials at their atoms. The insulator's edges are medians over 6 cells of the glass alone, which PET-MAD quenched and r²SCAN relaxed. They are from PBE0 with 1/ε∞ of exact exchange, in one snapshot of PET-MAD's zero-point and 300 K vibrations. The sheet is cut from the 2H crystal, as r²SCAN+rVV10 relaxes that. Its edges are the free sheet's in HSE06, each moved as spin–orbit coupling moves r²SCAN's. The code is our DFT code, but for the crystal, the spin–orbit shifts and the glass's ε∞, which are VASP's.", "check_against_measurements": {"summary": "This method failed its check, against 20 barriers for holes by photoemission on MoS₂ and WS₂ of one or more layers. A change of insulator was 1.31 eV off (root mean square), where 0.5 was allowed and predicting no change gives 1.28. The values were 1.0 eV off, and the worst, one each of TiO₂ and ZnO, 2.5 eV. Three changes of channel on silica were 0.95 eV off, against 0.57. Six conduction edges by internal photoemission were from 0.4 eV too low to 1.4 eV too high. These figures are from before hydrogen was tethered to the anions in the melt. The channel's gap, which the barrier for electrons subtracts, is unchecked, as are the density, the permittivity and the bonds.", "properties": {}}, "caveats": ["The barriers rest on the dipoles of the film's faces, which the potential and the assumed amount of hydrogen set, and the standard errors leave that out. The potential feels no long-range field, and nothing keeps a film unpolarised. So a stack's barriers are for the film's middle, between faces whose own can differ by 2 eV. An insulator that is grown on a sheet may meet it quite differently, and its screening of the sheet's gap isn't included.", "A stack has a gap if r²SCAN gives it over 0.3 eV at its one k-point. The others are averaged in, and the mean is unsound if they are the majority.", "By our own rule, a cell is partly crystallised if its cations' strongest Bragg peak is over half a perfect crystal's. Glassy ones have 0.15 to 0.4 of it, and some lie between.", "The hybrid's gaps of these glasses can miss those of real films by about 2 eV either way. Silica's is 9.9 eV against a measured 8.9 (Afanas'ev and Stesmans, 2000).", "The quick quench leaves defects in some films, such as molecules of water, or silicon with under four anions."], "this_stack": {"electron_barrier_ev": 1.308, "hole_barrier_ev": 2.283, "r2scan_gap_at_one_k_point_ev": 2.141}, "mean_of_all_stacks": {"electron_barrier_ev": 1.16, "hole_barrier_ev": 2.431, "percent_with_a_gap": 100.0}, "partly_crystallised": false, "strongest_bragg_peak_of_the_cations": 0.29, "closest_pair_across_without_hydrogen": {"atoms": "S–O", "angstrom": 3.12}, "hydrogens_on_no_anion": 0, "oxygens_with_two_or_more_hydrogens": 1, "quench_ps": 13.8, "structure_from_learned_potential": {"lattice_angstrom": [[11.0, 0.0, 0.0], [-5.5, 9.526, 0.0], [0.0, 0.0, 25.764]], "sites_fractional": [["Mo", 0.172, 0.6597, 0.0531], ["S", 0.8397, 0.3277, 0.9935], ["S", 0.8379, 0.3275, 0.1134], ["Mo", 0.3386, 0.9932, 0.0527], ["S", 0.0057, 0.6591, 0.9921], ["S", 0.0052, 0.661, 0.113], ["Mo", 0.1725, 0.1591, 0.0531], ["S", 0.8387, 0.8265, 0.9917], ["S", 0.8409, 0.826, 0.1119], ["Mo", 0.3388, 0.4928, 0.0534], ["S", 0.0064, 0.1603, 0.993], ["S", 0.0053, 0.1584, 0.1135], ["Mo", 0.5049, 0.8264, 0.0529], ["S", 0.171, 0.4905, 0.9938], ["S", 0.1723, 0.494, 0.1141], ["Mo", 0.5057, 0.3263, 0.0529], ["S", 0.1731, 0.9943, 0.9921], ["S", 0.1716, 0.992, 0.1128], ["Mo", 0.6719, 0.6594, 0.0524], ["S", 0.3388, 0.3263, 0.9929], ["S", 0.339, 0.3258, 0.1134], ["Mo", 0.8386, 0.9927, 0.0527], ["S", 0.5041, 0.6594, 0.9926], ["S", 0.5062, 0.6607, 0.1132], ["Mo", 0.6712, 0.1593, 0.0529], ["S", 0.339, 0.8271, 0.9928], ["S", 0.3387, 0.8272, 0.1133], ["Mo", 0.8388, 0.4942, 0.0528], ["S", 0.5054, 0.1602, 0.9925], ["S", 0.5048, 0.1597, 0.1133], ["Mo", 0.0066, 0.8265, 0.0518], ["S", 0.6718, 0.4925, 0.9923], ["S", 0.6724, 0.4938, 0.113], ["Mo", 0.0054, 0.3258, 0.0539], ["S", 0.6714, 0.9925, 0.9928], ["S", 0.6721, 0.9932, 0.1131], ["O", 0.2346, 0.6201, 0.891], ["O", 0.3507, 0.158, 0.3839], ["O", 0.587, 0.4129, 0.3365], ["O", 0.4931, 0.4187, 0.4388], ["O", 0.034, 0.769, 0.4088], ["Ta", 0.5337, 0.2938, 0.3942], ["Ta", 0.4953, 0.7613, 0.3409], ["O", 0.6609, 0.7807, 0.7404], ["O", 0.3652, 0.0436, 0.7395], ["O", 0.3832, 0.8605, 0.6707], ["O", 0.435, 0.8372, 0.5538], ["O", 0.8623, 0.879, 0.4649], ["Ta", 0.1901, 0.021, 0.5295], ["O", 0.6476, 0.5774, 0.6636], ["O", 0.3315, 0.6715, 0.7458], ["O", 0.9383, 0.6561, 0.307], ["Ta", 0.704, 0.7673, 0.6537], ["Ta", 0.146, 0.7254, 0.3111], ["Ta", 0.3544, 0.7317, 0.6169], ["O", 0.0772, 0.0318, 0.5817], ["O", 0.6684, 0.5794, 0.8316], ["O", 0.2331, 0.5856, 0.5563], ["O", 0.7003, 0.2971, 0.8467], ["O", 0.7633, 0.7556, 0.3629], ["O", 0.8979, 0.5759, 0.8031], ["O", 0.1628, 0.0941, 0.6856], ["O", 0.7343, 0.9502, 0.8253], ["O", 0.5278, 0.7476, 0.2719], ["O", 0.1, 0.6329, 0.4806], ["Ta", 0.2082, 0.4617, 0.7197], ["O", 0.589, 0.2732, 0.4697], ["O", 0.49, 0.2791, 0.6848], ["Ta", 0.3914, 0.8646, 0.4829], ["O", 0.0804, 0.5636, 0.3633], ["O", 0.8396, 0.1745, 0.8895], ["Ta", 0.3387, 0.2096, 0.7371], ["O", 0.7494, 0.2901, 0.6369], ["Ta", 0.7324, 0.1918, 0.449], ["O", 0.3604, 0.1865, 0.5339], ["O", 0.755, 0.7918, 0.5818], ["Ta", 0.8378, 0.9409, 0.4004], ["O", 0.4987, 0.685, 0.8347], ["O", 0.9111, 0.1513, 0.6108], ["O", 0.5957, 0.3773, 0.5863], ["O", 0.4839, 0.3058, 0.7909], ["O", 0.1395, 0.0372, 0.4639], ["O", 0.3888, 0.7154, 0.4482], ["Ta", 0.3106, 0.6395, 0.8235], ["O", 0.7174, 0.9636, 0.6692], ["O", 0.3221, 0.374, 0.7292], ["Ta", 0.6652, 0.4057, 0.655], ["O", 0.8904, 0.8211, 0.7964], ["O", 0.7354, 0.4324, 0.7357], ["O", 0.5238, 0.01, 0.8695], ["O", 0.1957, 0.458, 0.7996], ["O", 0.2411, 0.4382, 0.4618], ["Ta", 0.5306, 0.3695, 0.518], ["O", 0.1784, 0.081, 0.7811], ["O", 0.8724, 0.5648, 0.6593], ["O", 0.0134, 0.0094, 0.3735], ["O", 0.9647, 0.7583, 0.5367], ["Ta", 0.2137, 0.4181, 0.5353], ["O", 0.8862, 0.3782, 0.4471], ["O", 0.6567, 0.9133, 0.3668], ["O", 0.3027, 0.9236, 0.431], ["Ta", 0.7786, 0.7355, 0.5165], ["Ta", 0.6734, 0.4214, 0.8052], ["Ta", 0.0832, 0.169, 0.6345], ["O", 0.2937, 0.8074, 0.8141], ["O", 0.7948, 0.5225, 0.3973], ["Ta", 0.3669, 0.8772, 0.7435], ["Ta", 0.0244, 0.9405, 0.7423], ["Ta", 0.7633, 0.6009, 0.3335], ["O", 0.3386, 0.7782, 0.3389], ["O", 0.8358, 0.1046, 0.4274], ["Ta", 0.437, 0.5629, 0.4482], ["O", 0.6063, 0.6986, 0.4806], ["O", 0.0795, 0.7893, 0.7329], ["O", 0.0223, 0.3136, 0.5341], ["O", 0.1724, 0.6986, 0.2469], ["O", 0.7127, 0.5444, 0.5098], ["O", 0.646, 0.2057, 0.386], ["O", 0.5195, 0.7259, 0.6338], ["O", 0.2219, 0.3124, 0.5961], ["Ta", 0.7006, 0.1187, 0.8387], ["O", 0.5512, 0.9544, 0.7647], ["Ta", 0.1744, 0.9628, 0.3954], ["O", 0.0763, 0.2886, 0.6879], ["Ta", 0.6918, 0.7616, 0.8093], ["O", 0.1662, 0.7285, 0.6126], ["O", 0.2388, 0.88, 0.5281], ["Ta", 0.9494, 0.593, 0.7248], ["O", 0.9324, 0.4776, 0.5678], ["Ta", 0.7441, 0.0075, 0.7376], ["Ta", 0.8577, 0.2778, 0.5804], ["Ta", 0.9823, 0.5692, 0.4199], ["O", 0.6907, 0.596, 0.2632], ["O", 0.7354, 0.1914, 0.528], ["O", 0.5654, 0.005, 0.466], ["O", 0.7484, 0.832, 0.2196], ["O", 0.7793, 0.1807, 0.7704], ["O", 0.4578, 0.5924, 0.3744], ["O", 0.1887, 0.9151, 0.3254], ["Ta", 0.0652, 0.6626, 0.5517], ["O", 0.2616, 0.5533, 0.6558], ["O", 0.9277, 0.0468, 0.7464], ["O", 0.0463, 0.5021, 0.7251], ["O", 0.8943, 0.8515, 0.6822], ["O", 0.4221, 0.465, 0.526], ["H", 0.6168, 0.7921, 0.2505], ["H", 0.7475, 0.745, 0.2312], ["H", 0.5949, 0.528, 0.2552], ["H", 0.8383, 0.9096, 0.2279], ["H", 0.8782, 0.2615, 0.9087], ["H", 0.4321, 0.9456, 0.854], ["H", 0.9231, 0.6664, 0.8182], ["H", 0.2226, 0.6884, 0.9116]]}, "structure_after_r2scan": {"lattice_angstrom": [[11.0, 0.0, 0.0], [-5.5, 9.526, 0.0], [0.0, 0.0, 25.764]], "sites_fractional": [["Mo", 0.1989, 0.6523, 0.066], ["S", 0.8664, 0.3193, 0.0051], ["S", 0.865, 0.3196, 0.1259], ["Mo", 0.3657, 0.986, 0.0655], ["S", 0.0336, 0.6529, 0.0047], ["S", 0.0319, 0.6527, 0.1263], ["Mo", 0.1989, 0.1525, 0.0658], ["S", 0.8656, 0.8195, 0.0046], ["S", 0.8668, 0.8191, 0.1257], ["Mo", 0.3656, 0.486, 0.066], ["S", 0.0325, 0.1527, 0.0052], ["S", 0.0318, 0.1517, 0.1266], ["Mo", 0.5319, 0.8192, 0.0657], ["S", 0.199, 0.4853, 0.0056], ["S", 0.1991, 0.486, 0.1268], ["Mo", 0.5324, 0.3193, 0.0654], ["S", 0.1995, 0.9867, 0.0049], ["S", 0.1988, 0.9853, 0.1261], ["Mo", 0.699, 0.6528, 0.0654], ["S", 0.3653, 0.3194, 0.0051], ["S", 0.3662, 0.3192, 0.1264], ["Mo", 0.8653, 0.9857, 0.0656], ["S", 0.5316, 0.6525, 0.0051], ["S", 0.5328, 0.6531, 0.1264], ["Mo", 0.6983, 0.1522, 0.0652], ["S", 0.3652, 0.8189, 0.0052], ["S", 0.3653, 0.8194, 0.1265], ["Mo", 0.866, 0.4866, 0.0651], ["S", 0.5319, 0.1526, 0.0047], ["S", 0.5324, 0.1527, 0.1261], ["Mo", 0.0328, 0.8192, 0.0651], ["S", 0.6987, 0.4862, 0.0047], ["S", 0.6995, 0.4863, 0.1258], ["Mo", 0.0328, 0.3191, 0.0661], ["S", 0.6981, 0.9849, 0.0049], ["S", 0.6985, 0.9865, 0.126], ["O", 0.2235, 0.615, 0.8863], ["O", 0.3424, 0.1591, 0.3789], ["O", 0.579, 0.4129, 0.3313], ["O", 0.4848, 0.4192, 0.4349], ["O", 0.0279, 0.7724, 0.4033], ["Ta", 0.526, 0.2948, 0.3892], ["Ta", 0.4763, 0.7605, 0.345], ["O", 0.6541, 0.7805, 0.7367], ["O", 0.3527, 0.0417, 0.732], ["O", 0.3745, 0.859, 0.6651], ["O", 0.4211, 0.8262, 0.5454], ["O", 0.8514, 0.8781, 0.46], ["Ta", 0.1808, 0.0194, 0.5246], ["O", 0.6401, 0.5805, 0.6601], ["O", 0.3191, 0.6712, 0.7409], ["O", 0.9236, 0.6559, 0.3016], ["Ta", 0.6981, 0.772, 0.6502], ["Ta", 0.1321, 0.7267, 0.3068], ["Ta", 0.3469, 0.7313, 0.6115], ["O", 0.0698, 0.0314, 0.5771], ["O", 0.6595, 0.5798, 0.826], ["O", 0.219, 0.581, 0.5518], ["O", 0.6924, 0.3, 0.8435], ["O", 0.7564, 0.7608, 0.3586], ["O", 0.8909, 0.5762, 0.7982], ["O", 0.1554, 0.0968, 0.6814], ["O", 0.7274, 0.9538, 0.8204], ["O", 0.5158, 0.7488, 0.2759], ["O", 0.0963, 0.6374, 0.4741], ["Ta", 0.2003, 0.4616, 0.7146], ["O", 0.5821, 0.2761, 0.4647], ["O", 0.4841, 0.2808, 0.6799], ["Ta", 0.3804, 0.8634, 0.4753], ["O", 0.0644, 0.5614, 0.3576], ["O", 0.8459, 0.1864, 0.8895], ["Ta", 0.3329, 0.2114, 0.7317], ["O", 0.7424, 0.2942, 0.6317], ["Ta", 0.724, 0.1941, 0.4446], ["O", 0.3511, 0.1865, 0.5289], ["O", 0.7509, 0.7921, 0.5786], ["Ta", 0.8282, 0.943, 0.3963], ["O", 0.4904, 0.688, 0.8297], ["O", 0.8994, 0.1493, 0.605], ["O", 0.5874, 0.381, 0.5815], ["O", 0.4779, 0.3065, 0.7851], ["O", 0.1301, 0.0392, 0.4595], ["O", 0.3927, 0.7261, 0.4344], ["Ta", 0.3016, 0.6388, 0.8189], ["O", 0.7155, 0.967, 0.6676], ["O", 0.3144, 0.3744, 0.7229], ["Ta", 0.6586, 0.4104, 0.6503], ["O", 0.883, 0.8229, 0.7918], ["O", 0.7281, 0.4341, 0.7306], ["O", 0.5283, 0.0138, 0.8672], ["O", 0.1884, 0.4568, 0.7932], ["O", 0.2333, 0.4468, 0.4571], ["Ta", 0.5205, 0.3687, 0.5134], ["O", 0.1738, 0.0841, 0.777], ["O", 0.8648, 0.5681, 0.6539], ["O", 0.0048, 0.013, 0.369], ["O", 0.9582, 0.7599, 0.5306], ["Ta", 0.2012, 0.4151, 0.5304], ["O", 0.8751, 0.3816, 0.4424], ["O", 0.6419, 0.9132, 0.3682], ["O", 0.2911, 0.9252, 0.4256], ["Ta", 0.7697, 0.7358, 0.5126], ["Ta", 0.6672, 0.4233, 0.8007], ["Ta", 0.0709, 0.1664, 0.6298], ["O", 0.2891, 0.8093, 0.8095], ["O", 0.7836, 0.5271, 0.3923], ["Ta", 0.3578, 0.8774, 0.7382], ["Ta", 0.0192, 0.9441, 0.7385], ["Ta", 0.7491, 0.6031, 0.3275], ["O", 0.3208, 0.7789, 0.3363], ["O", 0.8295, 0.1085, 0.4242], ["Ta", 0.4296, 0.5634, 0.4442], ["O", 0.594, 0.6994, 0.479], ["O", 0.0721, 0.7906, 0.7285], ["O", 0.0105, 0.3101, 0.5273], ["O", 0.1604, 0.6991, 0.243], ["O", 0.7031, 0.5459, 0.5045], ["O", 0.6383, 0.2062, 0.3812], ["O", 0.5172, 0.7346, 0.6278], ["O", 0.2096, 0.3105, 0.5918], ["Ta", 0.7068, 0.1302, 0.8395], ["O", 0.5426, 0.957, 0.7577], ["Ta", 0.1633, 0.9671, 0.3896], ["O", 0.0659, 0.2892, 0.6824], ["Ta", 0.6847, 0.7634, 0.8057], ["O", 0.158, 0.7279, 0.6073], ["O", 0.2322, 0.8803, 0.5229], ["Ta", 0.9415, 0.5944, 0.7196], ["O", 0.9256, 0.4785, 0.5613], ["Ta", 0.7379, 0.0111, 0.7364], ["Ta", 0.8486, 0.2784, 0.5755], ["Ta", 0.9706, 0.5717, 0.4145], ["O", 0.678, 0.6073, 0.2579], ["O", 0.7244, 0.1932, 0.5236], ["O", 0.553, 0.0088, 0.4618], ["O", 0.7545, 0.8691, 0.23], ["O", 0.7768, 0.1843, 0.7699], ["O", 0.4494, 0.5857, 0.3704], ["O", 0.1766, 0.9185, 0.3196], ["Ta", 0.0596, 0.664, 0.5459], ["O", 0.259, 0.5544, 0.6503], ["O", 0.9227, 0.0495, 0.7437], ["O", 0.0386, 0.5041, 0.7186], ["O", 0.8902, 0.8582, 0.6773], ["O", 0.4102, 0.4628, 0.521], ["H", 0.609, 0.806, 0.2582], ["H", 0.7523, 0.7792, 0.2347], ["H", 0.5795, 0.5565, 0.2496], ["H", 0.8384, 0.9404, 0.2466], ["H", 0.8611, 0.2358, 0.9223], ["H", 0.4373, 0.9467, 0.852], ["H", 0.9192, 0.667, 0.8138], ["H", 0.1834, 0.6574, 0.9077]]}, "definitions": "The barrier for holes is the channel's valence edge less the insulator's, and that for electrons is the insulator's conduction edge less the channel's. By our own rule, the glass's valence edge passes over one filled level for every 20 anions, which in oxides usually puts it 0.2 to 0.7 eV under the highest, and with nitrogen can put it further. Its conduction edge passes over up to as many empty levels that are spread over fewer than ten atoms.", "run_times": ["r²SCAN and HSE06 on the channel in our DFT code, 2 runs (3 to 12 atoms): 8 to 30 s each on 16 vCPUs (AMD EPYC, Intel Xeon).", "melt, quench and vibrations of the glass with PET-MAD, 6 runs (98 atoms): 900 to 1,981 s each on 4 vCPUs (AMD EPYC, Intel Xeon).", "r²SCAN relaxation of the glass in our DFT code, 6 runs (98 atoms): 135 to 507 s each on 16 vCPUs (AMD EPYC, Intel Xeon).", "levels of the glass in our DFT code, once with HSE06 and twice with dielectric-dependent PBE0, 6 runs (98 atoms): 205 to 414 s each on 16 vCPUs (AMD EPYC).", "melt and quench of the film with PET-MAD, 16 runs (117 atoms): 723 to 2,313 s each on 4 vCPUs (AMD EPYC, Intel Xeon).", "relaxation of the sheet on the film with PET-MAD and D3, 16 runs (153 atoms): 274 to 653 s each on 4 vCPUs (AMD EPYC, Intel Xeon).", "r²SCAN+rVV10 relaxation of the stack in our DFT code, 16 runs (153 atoms): 65 to 194 s each on 16 vCPUs (AMD EPYC, Intel Xeon)."]}